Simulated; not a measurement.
{"material": "amorphous Ta₇₂W₂₈ oxide", "family": "optical oxide films and glasses", "design": {"base": "Ta", "second": "W", "second_percent": 28, "third": null, "third_percent": 0, "fourth": null, "fourth_percent": 0}, "nominal_atomic_percent": {"O": 72.53, "Ta": 19.78, "W": 7.69}, "method": "One cell of this glass, which learned potentials quenched from the melt and DFT then relaxed. One cell's values scatter about the glass's. Springs kept the hot anions from pairing. So fast a quench leaves more disorder than a real glass has, and the composition may really crystallise or unmix. VASP then calculated the cells in r²SCAN+rVV10 at one k-point, without spin. A cell counts as relaxed if no force is over 0.15 eV/Å. A learned potential proposes how the ions follow a strain or a field, and directions in which it slides are pinned. That can leave one cell's modulus a fifth too high. The moduli are Voigt's averages, an upper bound. Neighbours are counted within 1.32 times the cation's usual distance to its three nearest anions, and their means are over the cations. The mean bond length averages each kind of bond's median. The formation energy is from the elements' crystals and molecules, whose runs had their own cutoff and k-meshes, with no correction. The electrons' responses are plain r²SCAN's. The spectrum is of independent electrons on a finer mesh, with the empty bands raised by HSE06's shift. Tauc's line is fitted where α is 30,000 to 200,000 per cm, and no gap is given where it ends well below the cells' lowest transitions. The index is at 633 nm, from ε∞ in a finite field, with that spectrum's dispersion.", "check_against_measurements": {"summary": "Against measurements on dense films and bulk glasses of oxides and oxynitrides, this method's mean error, and its root-mean-square error in a change, were: density 1% low and 5% (45 cases); Young's modulus 18% low and 21% (29 cases); index 1% high and 3% (34 cases); dielectric constant κ 3% low and 37% (76 cases); Tauc gap 13% low and 23% (31 cases, and 1 with no value). Over amorphous materials of all sorts, they were 1% high and 2% for 50 bond lengths, and 1% high and 13% for 53 coordination numbers. No formation energy or thermal conductivity was compared.", "properties": {"density": {"bar": "met", "least_change_taken_as_resolved": "12%"}, "Young's modulus": {"bar": "missed, with an error in a change of 21% (23% among films), against a bar of 11% and 64% for predicting no change", "least_change_taken_as_resolved": "26%"}, "refractive index": {"bar": "missed, with an error in a change of 4.1% among films, against a bar of 3.5% and 19% for predicting no change", "least_change_taken_as_resolved": "7%"}, "dielectric constant κ": {"bar": "missed, with an error in a change of 37% (45% among films), against a bar of 15% and 90% for predicting no change", "least_change_taken_as_resolved": "57%"}, "Tauc gap": {"bar": "missed, with an error in a change of 23%, against a bar of 9% and 39% for predicting no change", "least_change_taken_as_resolved": "26%"}, "mean bond length": {"bar": "missed, with an error in a change of 2.7% among films, against a bar of 2% and 22% for predicting no change", "least_change_taken_as_resolved": "4%"}, "mean coordination number": {"bar": "missed, with an error in a change of 13% (15% among films), against a bar of 10% and 69% for predicting no change", "least_change_taken_as_resolved": "17%"}}}, "atoms_in_the_cell": {"O": 74, "Ta": 20, "W": 8}, "density_g_per_cm3": 7.109, "mean_coordination": 5.643, "mean_bond_length_angstrom": 1.947, "formation_energy_ev_per_atom": -2.767, "static_dielectric_constant": 18.834, "refractive_index": 2.089, "tauc_gap_ev": 4.082, "electronic_dielectric_constant": 4.15, "hse06_gap_between_levels_at_gamma_ev": 3.962, "failures": ["It gave no elastic constants. They came out unstable, which this method's noise can cause."], "structure_from_the_learned_potential": {"cubic_cell_side_angstrom": 11.521, "positions_angstrom": {"O": [[6.48, 6.748, 5.638], [11.44, 7.591, 0.176], [5.603, 10.43, 10.924], [7.872, 8.913, 5.011], [10.521, 6.017, 9.203], [2.191, 3.213, 1.026], [9.676, 2.67, 4.867], [6.096, 2.585, 9.176], [8.72, 0.979, 1.607], [6.289, 11.062, 6.096], [0.157, 5.309, 1.072], [10.285, 8.141, 5.138], [1.01, 1.494, 3.15], [2.703, 6.689, 1.216], [0.305, 6.401, 3.469], [10.504, 9.89, 10.47], [7.164, 10.153, 1.454], [4.34, 9.869, 5.408], [5.746, 11.456, 8.619], [0.178, 11.303, 1.003], [2.91, 3.019, 8.777], [1.286, 1.892, 10.705], [2.597, 10.275, 10.602], [3.007, 8.629, 3.752], [10.146, 1.079, 10.698], [5.102, 7.6, 11.461], [7.28, 7.703, 1.508], [8.47, 1.08, 6.511], [1.026, 4.79, 10.313], [4.572, 6.063, 2.809], [5.974, 8.727, 7.67], [8.583, 6.915, 7.61], [9.228, 6.133, 0.411], [0.832, 8.84, 2.085], [9.454, 4.915, 3.243], [6.319, 5.428, 0.986], [7.782, 2.041, 10.762], [5.484, 5.007, 7.875], [8.783, 7.194, 3.282], [1.31, 10.507, 5.387], [3.893, 6.803, 5.469], [5.57, 0.008, 3.257], [3.136, 11.436, 3.745], [8.017, 11.286, 9.748], [10.002, 3.936, 10.806], [8.906, 5.234, 5.596], [7.585, 8.622, 10.484], [5.943, 8.849, 3.372], [4.777, 4.337, 5.03], [0.38, 1.371, 5.964], [8.267, 3.857, 1.396], [10.161, 10.782, 5.415], [9.586, 9.41, 1.934], [10.412, 0.554, 8.092], [6.185, 1.02, 0.853], [4.21, 9.85, 1.418], [3.426, 9.054, 7.472], [4.352, 1.064, 10.591], [2.746, 0.543, 1.179], [1.176, 8.042, 5.924], [6.922, 5.162, 3.557], [7.154, 3.504, 5.92], [8.136, 4.316, 8.188], [3.876, 4.712, 11.149], [5.216, 2.365, 6.878], [11.149, 9.496, 7.648], [10.906, 2.531, 1.268], [8.388, 9.74, 7.226], [2.741, 2.185, 5.551], [11.071, 5.909, 6.265], [8.02, 10.948, 3.685], [10.456, 3.484, 7.463], [7.218, 2.235, 3.405], [3.42, 0.213, 7.435]], "Ta": [[0.962, 6.963, 1.735], [9.121, 2.471, 0.496], [7.857, 8.981, 3.017], [9.78, 5.346, 7.536], [4.324, 9.925, 3.362], [4.913, 10.358, 7.296], [11.062, 9.574, 0.876], [2.978, 8.424, 5.726], [10.247, 6.321, 4.52], [4.528, 5.995, 0.802], [7.435, 8.067, 6.732], [8.022, 5.765, 1.904], [2.293, 3.515, 10.623], [3.489, 2.034, 7.27], [8.122, 10.915, 5.752], [1.771, 0.787, 4.646], [6.286, 0.923, 10.202], [10.256, 1.878, 6.541], [8.188, 3.744, 4.39], [1.016, 1.664, 1.134]], "W": [[3.716, 11.099, 0.055], [5.238, 5.872, 4.511], [10.737, 5.521, 11.005], [11.353, 9.464, 5.959], [9.782, 11.315, 9.602], [7.016, 0.702, 2.43], [6.437, 8.924, 0.163], [6.492, 3.653, 7.724]]}}, "structure_relaxed_by_dft": {"cubic_cell_side_angstrom": 11.358, "positions_angstrom": {"O": [[6.234, 6.662, 5.602], [11.357, 7.462, 0.108], [5.489, 10.492, 10.703], [7.615, 8.836, 5.029], [10.479, 5.882, 9.066], [2.34, 3.054, 1.099], [9.586, 2.522, 4.616], [5.851, 2.56, 8.963], [8.534, 0.972, 1.649], [6.037, 10.845, 6.155], [0.392, 5.271, 1.118], [10.013, 8.194, 5.111], [1.262, 1.567, 3.324], [2.833, 6.728, 0.975], [0.433, 6.533, 3.417], [10.113, 9.815, 10.3], [7.048, 10.125, 1.455], [4.342, 9.288, 5.281], [4.743, 0.157, 8.411], [0.032, 11.261, 1.012], [2.985, 2.734, 8.673], [1.201, 1.791, 10.699], [2.515, 10.162, 10.359], [2.88, 8.25, 3.567], [9.743, 1.106, 10.56], [5.18, 7.505, 11.13], [7.301, 7.711, 1.361], [8.181, 1.198, 6.518], [1.14, 4.587, 10.179], [4.508, 5.824, 2.647], [5.819, 8.605, 7.745], [8.448, 6.777, 7.484], [9.248, 6.015, 0.427], [0.974, 8.901, 1.847], [9.535, 5.031, 3.147], [6.402, 5.388, 0.88], [7.489, 2.281, 10.827], [5.426, 4.886, 7.509], [8.668, 7.194, 3.278], [1.155, 10.384, 5.164], [3.633, 6.289, 5.316], [5.471, 11.222, 3.311], [3.132, 11.107, 3.77], [7.558, 0.108, 9.405], [9.952, 3.863, 10.77], [8.917, 5.157, 5.432], [7.508, 8.793, 10.24], [5.85, 8.563, 3.217], [4.813, 4.011, 4.715], [0.506, 1.365, 6.001], [8.194, 3.74, 1.801], [9.95, 10.915, 5.557], [9.48, 9.297, 1.948], [10.208, 0.589, 8.033], [5.938, 1.129, 0.973], [4.238, 9.62, 1.299], [3.19, 8.66, 7.322], [4.083, 1.296, 10.673], [2.596, 0.32, 1.316], [1.033, 7.933, 5.767], [6.896, 5.212, 3.493], [7.175, 3.617, 5.689], [8.062, 4.197, 8.132], [3.967, 4.508, 10.947], [5.426, 2.152, 6.582], [11.154, 9.478, 7.633], [10.756, 2.524, 1.492], [8.245, 9.641, 7.254], [2.934, 2.274, 5.74], [11.01, 5.883, 6.217], [7.925, 10.835, 3.738], [10.291, 3.376, 7.215], [7.007, 2.193, 3.495], [3.148, 11.35, 6.563]], "Ta": [[1.153, 7.009, 1.684], [9.03, 2.497, 0.642], [7.733, 8.922, 3.027], [9.679, 5.223, 7.428], [4.197, 9.633, 3.277], [4.569, 10.01, 7.165], [10.865, 9.52, 0.787], [2.852, 7.967, 5.539], [10.235, 6.369, 4.498], [4.584, 5.865, 0.664], [7.216, 7.909, 6.695], [8.04, 5.85, 1.835], [2.398, 3.208, 10.484], [3.828, 1.676, 7.345], [7.868, 10.825, 5.811], [2.019, 0.83, 4.892], [6.073, 1.184, 10.234], [10.096, 1.743, 6.309], [8.235, 3.757, 4.091], [1.056, 1.655, 1.4]], "W": [[3.603, 10.955, 0.054], [5.165, 5.618, 4.353], [10.86, 5.403, 10.854], [11.143, 9.461, 5.925], [9.364, 11.219, 9.408], [6.837, 0.704, 2.492], [6.348, 8.918, 0.115], [6.492, 3.56, 7.409]]}}, "run_times": ["melt and quench on the learned potential PET-MAD-S 1.6 (with VASP's single points, to correct its pressure), 6 runs (98 to 102 atoms): 3,815 to 9,985 s each on 4 vCPUs (Intel Xeon).", "r²SCAN+rVV10 relaxation in VASP, 6 runs (98 to 102 atoms): 519 to 2,400 s each on 16 vCPUs (AMD EPYC, Intel Xeon).", "r²SCAN response to a field in VASP, 4 runs (98 to 102 atoms): 2,667 to 5,368 s each on 16 vCPUs (AMD EPYC).", "r²SCAN+rVV10 force constants in VASP, 4 runs (98 to 102 atoms): 588 to 1,049 s each on 16 vCPUs (AMD EPYC, Intel Xeon).", "r²SCAN+rVV10 elastic constants in VASP, 4 runs (102 atoms): 1,144 to 2,195 s each on 16 vCPUs (AMD EPYC).", "HSE06 levels in VASP, 4 runs (98 to 102 atoms): 223 to 434 s each on 16 vCPUs (AMD EPYC).", "r²SCAN optical spectrum in VASP, 4 runs (98 to 102 atoms): 637 to 1,259 s each on 16 vCPUs (AMD EPYC, Intel Xeon).", "r²SCAN response to a field in VASP (again, by damped steps, as the Born charges had missed their sum rule), 3 runs (98 to 102 atoms): 3,256 to 6,485 s each on 16 vCPUs (AMD EPYC).", "r²SCAN+rVV10 elastic constants in VASP, with no result, 2 runs: 1,389 to 1,512 s each on 16 vCPUs (AMD EPYC)."]}